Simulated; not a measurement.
{"formula": "In3GaAs4", "space_group": "P-43m", "property": "relaxed structure and formation energy", "method": {"name": "r²SCAN+rVV10", "program": "dft", "known_error": "On compounds with a large volume per atom in our tests, it missed measured formation enthalpies by 0.06 eV per atom and volumes by 1.7% on average. Its competing phases and elements may have used one too. Put on one zero, their energies agreed within 0.13 meV per atom in nine of ten, but about one magnetic run in fifty ended in another state."}, "notes": ["A learned potential took the relaxation's first steps, and DFT finished it. No distortion of lower symmetry was looked for, except any that an order of spins or orbitals brings, so the crystal may be unstable against one.", "The hull is built from a list of measured and predicted phases of these elements, in the same method. Most of those were relaxed by a learned potential and then loosely by DFT, which in a few left the potential's cell as it was.", "The formation energy is relative to fcc In, α-Ga and grey As.", "Our list of phases has no other structure of this formula, so none was compared."], "caution": "Some of these results are doubtful; see the notes after them.", "structure": {"cell": {"a": 5.973}, "sites": [["In", "3c", 0, 0.5, 0.5], ["Ga", "1a", 0, 0, 0], ["As", "4e", 0.2395, 0.2395, 0.2395]], "relaxed_in": "r²SCAN+rVV10", "before_relaxation": {"source": "an ordered model of a disordered alloy, made by putting other elements into a structure from the Materials Project or the Crystallography Open Database and relaxing it with the learned potential PET-OMat", "space_group": "P-43m", "cell": {"a": 6.085}, "sites": [["In", "3c", 0, 0.5, 0.5], ["Ga", "1a", 0, 0, 0], ["As", "4e", 0.2402, 0.2402, 0.2402]]}}, "values": {"formation_energy_eV_per_atom": -0.366, "energy_above_hull_meV_per_atom": 15, "cohesive_energy_eV_per_atom": 3.27, "band_gap_eV": 0.26, "gap_is_direct": true, "least_direct_gap_eV": 0.26, "density_g_per_cm3": 5.56, "volume_Å3_per_atom": 26.64, "magnetic_order": "none", "dimensions_of_bonding": 3, "is_polar": false, "nearest_neighbours_Å": {"Ga–As": 2.48, "In–As": 2.62}, "neighbours": {"In": "4 As at 2.62 Å [InAs₄ tetrahedron, angles 107 to 114°]", "Ga": "4 As at 2.48 Å [GaAs₄ tetrahedron]", "As": "1 Ga at 2.48 Å and 3 In at 2.62 Å"}, "lowest_mixture_of_other_formulas": [{"formula": "InAs", "space_group": "F-43m", "share_of_atoms": 0.75, "formation_energy_eV_per_atom": -0.36, "structure_is_from": "the Materials Project"}, {"formula": "GaAs", "space_group": "F-43m", "share_of_atoms": 0.25, "formation_energy_eV_per_atom": -0.441, "structure_is_from": "the Materials Project"}], "energy_above_that_mixture_meV_per_atom": 15}, "measured": ["Measured on In0.75Ga0.25As (alloy, F-43m): band gap 0.57 eV (12 K, band-to-band photoluminescence peak).", "Measured on In3GaAs4 (alloy, F-43m): band gap 0.57 eV (13 K, photoluminescence)."], "notes_on_the_results": {"notes": ["With a gap as narrow as this crystal's, r²SCAN+rVV10 can put the wrong valley lowest, as it does in Ge.", "Through its 4 As, In shares corners with 8 In (In–As–In 107°) and 4 Ga. Through its 4 As, Ga shares corners with 12 In.", "No moments survive from a start with parallel spins.", "The band gap is direct, at Γ.", "In r²SCAN+rVV10, a gap as narrow as this crystal's is often half the real one, or less."]}, "run_times": {"relaxation_and_ground_state": ["The learned potential PET-MAD, first guess at the structure, which DFT may not use (8 atoms): 14 s on 4 vCPUs (AMD EPYC).", "r²SCAN+rVV10 single point, 4 runs (8 atoms): from 6 s (54 k-points, spin-polarised, light settings) to 14 s (54 k-points, spin-polarised) on 4 vCPUs, summing to 33 s.", "r²SCAN+rVV10 relaxation (8 atoms, 5×5×5 k-mesh, 5 steps): 9 s on 4 vCPUs (AMD EPYC 9R45).", "r²SCAN+rVV10 single point with band energies, 3 runs (8 atoms, 108 k-points): from 9 s (bands at 3 k-points) to 17 s (bands at 51 k-points) on 4 vCPUs (Intel Xeon), summing to 35 s.", "Together these used 6.1 vCPU-minutes."]}}